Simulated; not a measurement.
{"formula": "K6Ti2O7", "space_group": "P2_1/c", "property": "band gap", "method": {"name": "HSE06, without phonons or spin–orbit coupling, but for the values that name the coupling", "program": "dft"}, "notes": ["HSE06's band edges were sought on its k-mesh, at points where the ground state's bands lie at or near their edges, and where its own levels pointed to a narrower gap. So a place that symmetry doesn't fix is usually taken from those bands, and is only rough.", "Coordinates of k are in the reciprocal axes of the conventional cell."], "values": {"band_gap_eV": 5.03, "gap_type": "indirect, but nearly direct", "valence_top_at": "near k = (0.25, 0, 0.08)", "conduction_bottom_at": "Γ", "least_direct_gap_eV": 5.04, "least_direct_gap_at": "Γ", "band_gap_with_spin_orbit_eV": 5.03}, "structure": {"cell": {"a": 6.554, "b": 9.266, "c": 11.287, "beta": 123.37}, "sites": [["K", "4e", 0.09, 0.2047, 0.2187], ["K", "4e", 0.2949, 0.5261, 0.0455], ["K", "4e", 0.4427, 0.1563, 0.0669], ["Ti", "4e", 0.1913, 0.6447, 0.6337], ["O", "2a", 0, 0, 0], ["O", "4e", -0.0013, 0.6985, 0.0726], ["O", "4e", 0.2618, 0.5969, 0.8065], ["O", "4e", 0.4654, 0.6748, 0.6356]], "relaxed_in": "r²SCAN", "starting_structure": "a measured one from the Crystallography Open Database"}, "ground_state": {"method": "r²SCAN", "program": "dft", "energy_above_hull_meV_per_atom": 3, "band_gap_eV": 4.12, "magnetic_order": "none"}, "notes_on_the_results": {"notes": ["Spin–orbit coupling doesn't change the gap in r²SCAN on this structure, and so is taken not to change HSE06's."], "on_the_method": {"known_error": "In our tests on 35 oxides of early transition metals to which it gave over 4 eV, HSE06's gap was always wider than the measured one, mostly an edge of absorption, by 1.0 eV on average."}}, "run_times": {"this_property": ["HSE06 single point with band energies (30 atoms, 12 k-points, bands at 7 k-points): 60 s on 16 vCPUs (AMD EPYC).", "r²SCAN+SOC single point with band energies (30 atoms, 16 k-points, with a search for the band edges over many further k-points): 33 s on 16 vCPUs (AMD EPYC).", "Together these used 25 vCPU-minutes.", "Of these, the runs added for a study of the band edges with spin–orbit coupling (methods run: r²SCAN+SOC) used 8.8 vCPU-minutes.", "A calculation may also rest on runs that weren't added for it."]}}